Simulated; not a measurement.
{"formula": "NaFe3(SO4)2(OH)6", "space_group": "C2", "property": "band gap", "method": {"name": "HSE06, without phonons or spin–orbit coupling", "program": "dft", "known_error": "In our tests on 44 magnetic insulators of 3d metals, HSE06 missed the measured gap, mostly an edge of absorption, by 0.7 eV on average, and was usually too wide."}, "notes": ["Whether the gap is direct is judged in the zone of the magnetic cell, which is twice as large as the crystal's primitive cell and folds its bands.", "Excitations within a partly filled d shell can absorb light far below this gap.", "The remaining notes are on the crystal's structure and ground state.", "r²SCAN+U can choose the wrong magnetic order, or give one to a crystal that really has none."], "caution": "The crystal's structure or ground state is in some doubt; see the notes after the results.", "values": {"band_gap_eV": 3.63, "gap_type": "indirect", "least_direct_gap_eV": 3.68, "sizes_of_the_largest_moments_within_atomic_spheres_μB": {"Fe": 4.08}}, "structure": {"cell": {"a": 11.782, "b": 7.344, "c": 6.936, "beta": 121.2}, "sites": [["Na", "2a", 0, 0, 0], ["Fe", "2b", 0, 0.9816, 0.5], ["Fe", "4c", 0.249, 0.7327, 0.9998], ["H", "4c", 0.012, 0.6884, 0.6936], ["H", "4c", 0.0125, 0.2785, 0.692], ["H", "4c", 0.193, 0.4828, 0.7183], ["S", "4c", 0.1869, 0.4824, 0.3141], ["O", "4c", 0.069, 0.1708, 0.7434], ["O", "4c", 0.07, 0.7948, 0.7421], ["O", "4c", 0.098, 0.4832, 0.4037], ["O", "4c", 0.1613, 0.317, 0.1744], ["O", "4c", 0.1615, 0.6475, 0.1742], ["O", "4c", 0.1734, 0.9822, 0.4955], ["O", "4c", 0.2426, 0.483, 0.8827]], "relaxed_in": "r²SCAN+U (U = 2.5 eV on Fe)", "starting_structure": "a measured one from the Crystallography Open Database"}, "ground_state": {"method": "r²SCAN+U", "program": "dft", "energy_above_hull_meV_per_atom": 0, "band_gap_eV": 2.56, "magnetic_order": "antiferromagnetic"}, "notes_on_the_results": {"notes": ["The remaining notes are on the crystal's structure and ground state.", "The crystal's relaxation began in space group R-3m with 26 atoms in the primitive cell, and didn't keep that symmetry.", "In rougher runs, whose k-points may differ, another magnetic order has nearly the lowest one's energy, and a gap in r²SCAN+U that is about 0.3 eV narrower.", "A non-collinear magnetic order, of which none was calculated, is likely to be lower."]}, "run_times": {"this_property": ["HSE06 single point with band energies (52 atoms, 18 k-points, bands at 7 k-points, spin-polarised): 2.5 min on 32 vCPUs (AMD EPYC)."]}}